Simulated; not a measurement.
{"formula": "Bi3AsS6", "space_group": "Cmc2_1", "property": "Seebeck coefficient against doping and temperature", "of": {"carriers": "holes"}, "method": {"name": "Boltzmann equation at a constant relaxation time, on r²SCAN's bands with spin–orbit coupling and without rVV10", "program": "The DFT code and BoltzTraP2 26.3.1", "known_error": "In our only tests with gaps over 1 eV in r²SCAN, on three oxides and TiCoSb, whose gaps reach 2.2 eV, it fell short of all 14 measured coefficients, typically by a third. Our checks add no k-points between the lines that a note describes, so a value can occasionally be off by several times what they show, above all where many bands cross near an edge, as in a supercell."}, "notes": ["Each mass is that of one parabolic band with as many holes and the same conductivity or Seebeck coefficient. Those are of the holes alone, and count the undoped crystal's own among them.", "The values without an axis are for grains of all orientations side by side.", "While one sign of carrier conducts, the coefficient depends on how the relaxation time changes with energy, and not on its length. The second set of values has scattering in proportion to the density of states, which in doped crystals missed measurements by more, nearly always falling short, and sometimes had the wrong sign.", "The highest power factor is sought among the dopings of 10¹⁷ to 10²¹ per cm³ that give the coefficient the carriers' own sign, and leave the Fermi level within 0.5 eV of the gap.", "Doping only moves the Fermi level in the static crystal's bands, which is crude at 10²¹ per cm³. Phonon drag and polarons are left out, and whether the crystal can be so doped or so heated isn't calculated.", "The remaining notes are on the crystal's structure and ground state.", "Without spin–orbit coupling, the gap in r²SCAN+rVV10 of a compound of Pb, Bi or Po can be far wider than the real one, as it is in PbTe and Bi₂Te₃.", "With spin–orbit coupling a gap in r²SCAN+rVV10 is usually too narrow, so it needn't be nearer the real one than the gap without."], "caution": "Some of these results are doubtful; see the notes after them.", "structure": {"cell": {"a": 10.864, "b": 13.618, "c": 6.904}, "sites": [["Bi", "4a", 0, 0.1069, 0], ["Bi", "8b", 0.192, 0.3888, 0.025], ["As", "4a", 0, 0.3324, 0.5966], ["S", "4a", 0, 0.2688, 0.2079], ["S", "4a", 0, 0.4721, 0.8176], ["S", "8b", 0.1556, 0.2451, 0.7356], ["S", "8b", 0.169, 0.0266, 0.2393]], "relaxed_in": "r²SCAN+rVV10", "starting_structure": "a calculated one from the Alexandria database"}, "values": {"net_doping_per_cm3": [1e+18, 1e+19, 1e+20, 1e+21], "seebeck_coefficient_microvolt_per_K": {"300 K": [672, 473, 276, 90], "600 K": [730, 532, 333, 136], "900 K": [389, 553, 364, 166]}, "seebeck_coefficient_with_scattering_by_density_of_states_microvolt_per_K": {"300 K": [636, 438, 244, 69], "600 K": [706, 508, 311, 119], "900 K": [268, 531, 346, 149]}, "seebeck_coefficient_by_axis_microvolt_per_K": {"a": {"300 K": [663, 465, 268, 100], "600 K": [746, 548, 351, 164], "900 K": [202, 572, 391, 196]}, "b": {"300 K": [668, 470, 273, 82], "600 K": [719, 521, 322, 121], "900 K": [582, 544, 349, 148]}, "c": {"300 K": [685, 486, 290, 99], "600 K": [742, 544, 346, 148], "900 K": [253, 559, 375, 176]}}, "conductivity_over_relaxation_time_1e18_per_ohm_m_s": {"300 K": [0.02, 0.2, 1.9, 17], "600 K": [0.016, 0.16, 1.6, 14], "900 K": [0.023, 0.13, 1.3, 11]}, "conductivity_over_relaxation_time_by_axis_1e18_per_ohm_m_s": {"a": {"300 K": [0.0085, 0.085, 0.83, 6.7], "600 K": [0.0071, 0.07, 0.7, 6.4], "900 K": [0.014, 0.064, 0.63, 6.0]}, "b": {"300 K": [0.035, 0.35, 3.4, 29], "600 K": [0.026, 0.26, 2.6, 22], "900 K": [0.031, 0.2, 2.0, 17]}, "c": {"300 K": [0.016, 0.16, 1.6, 15], "600 K": [0.014, 0.14, 1.4, 13], "900 K": [0.025, 0.12, 1.2, 11]}}, "undoped_seebeck_coefficient_microvolt_per_K": {"600 K": 19, "900 K": 32}, "undoped_seebeck_coefficient_with_scattering_by_density_of_states_microvolt_per_K": {"600 K": -171, "900 K": -113}, "undoped_seebeck_coefficient_by_axis_microvolt_per_K": {"a": {"600 K": -357, "900 K": -205}, "b": {"600 K": 604, "900 K": 396}, "c": {"600 K": -283, "900 K": -142}}, "undoped_conductivity_over_relaxation_time_1e18_per_ohm_m_s": {"600 K": 0.0004, "900 K": 0.019}, "undoped_conductivity_over_relaxation_time_by_axis_1e18_per_ohm_m_s": {"a": {"600 K": 0.00027, "900 K": 0.014}, "b": {"600 K": 0.00043, "900 K": 0.021}, "c": {"600 K": 0.00049, "900 K": 0.024}}, "undoped_carriers_of_each_sign_per_cm3": {"600 K": 1.3e+16, "900 K": 7.7e+17}, "fermi_level_below_the_valence_band_top_eV": {"300 K": [-0.14, -0.08, -0.02, 0.07], "600 K": [-0.34, -0.22, -0.09, 0.05], "900 K": [-0.52, -0.37, -0.19, 0.01]}, "conductivity_mass_in_electron_masses": {"300 K": [1.4, 1.4, 1.5, 1.7], "600 K": [1.8, 1.8, 1.8, 2.1], "900 K": [2.2, 2.2, 2.2, 2.5]}, "seebeck_mass_in_electron_masses": {"300 K": [4.0, 4.0, 3.9, 3.2], "600 K": [3.1, 3.1, 3.1, 2.7], "900 K": [2.6, 2.6, 2.6, 2.4]}, "highest_power_factor_over_relaxation_time_1e10_W_per_m_K2_s": {"300 K": 19, "600 K": 28, "900 K": 32}, "doping_at_that_power_factor_per_cm3": {"300 K": 4e+20, "600 K": 6e+20, "900 K": 7e+20}, "seebeck_coefficient_at_that_power_factor_microvolt_per_K": {"300 K": 171, "600 K": 185, "900 K": 192}, "gap_of_these_bands_eV": 1.11}, "ground_state": {"method": "r²SCAN+rVV10", "program": "dft", "energy_above_hull_meV_per_atom": 89, "magnetic_order": "none"}, "notes_on_the_results": {"notes": ["The undoped crystal's own electrons and holes change the coefficient by 10 μV/K or more up to 10¹⁸ per cm³ at 900 K, and the second set's often at heavier doping and lower temperature too. Those values hang on the gap, and on giving electrons and holes the same relaxation time. r²SCAN usually makes a gap too narrow. HSE06 gives these bands a gap of 1.39 eV.", "The bands have a gap of 1.11 eV, against a gap of 1.60 eV without spin–orbit coupling.", "Within 0.3 eV of their top, the valence bands have maxima at a point near k = (0.5, 0.5, 0.17) (2 valleys, in one spin–orbit branch), at the zone-boundary point k = (0.5, 0.5, 0) (2 valleys, in one spin–orbit branch, 0.01 eV lower), at a point near k = (0.46, 0, 0.47) (2 valleys, 0.13 eV lower), at a point near k = (0, 1, 0.22) (2 valleys, in one spin–orbit branch, 0.22 eV lower) and further off at other points. Here k is in the reciprocal axes of the conventional cell. Valleys with a barrier of under 15 meV between them count as one. Where the coupling parts the spins, a valley that is named for a point may lie beside it. Where two bands cross, the interpolation can make the crossing look like a valley.", "The sums count the calculated bands' states within 1.2 eV of the band edges, with BoltzTraP2's limit on the Fermi function's argument (fd._FD_XMAX) set to 60. For the second set, our script finds the mean squared velocity at each energy in bins of 0.005 meV, on up to eight randomly shifted k-meshes.", "BoltzTraP2 interpolated the bands from 3,674 k-points that symmetry leaves distinct, and misses further points near the edges by about 1 meV. The crystal's lattice planes lie up to 8.5 Å apart, so each k-point near a band edge was put on a line of 16 across the zone, at right angles to those planes. As a check, the sums were repeated with lines of half as many, with other random shifts. That changes the given tables of Seebeck coefficients and conductivities by 1% or less, with a coefficient's size taken as at least 86 μV/K and at most 500.", "The undoped values hang on the gap, and the coefficient above all on the assumption that electrons and holes have the same relaxation time. At 600 and 900 K the two sets disagree even in its sign, so the bands alone don't settle it. At 600 K they hold only for a perfect crystal, since a real one's defects can outnumber so few carriers. At 300 K so few carriers cross the gap that they aren't given."]}, "run_times": {"this_property": ["r²SCAN single point, 2 runs (20 atoms): 20 s (24 k-points) and 80 s (90 k-points) on 4 vCPUs (AMD EPYC).", "r²SCAN single point with band energies, 3 runs (20 atoms, 24 k-points): from 19 s (bands at 35 k-points) to 24 s (bands at 41 k-points) on 16 vCPUs (AMD EPYC), summing to 62 s.", "r²SCAN single point with band energies (20 atoms, 24 k-points, bands at 8 k-points): 25 s on 4 vCPUs (AMD EPYC).", "r²SCAN+SOC single point with band energies, 5 runs (20 atoms, 24 k-points): from 36 s (bands at 4 k-points) to 5.4 min (bands at 130 k-points) on 16 vCPUs, summing to 14 min.", "r²SCAN+SOC single point with band energies, 16 runs (20 atoms, 24 k-points): from 3.6 min to 20 min (both of those: bands at 205 k-points) on 16 vCPUs (Intel Xeon), summing to 1.9 h.", "BoltzTraP2, band interpolation and Boltzmann transport, 2 runs (20 atoms, 34 bands): 45 s (1,710 irreducible k-points) and 2.0 min (3,674 irreducible k-points) on 4 vCPUs (AMD EPYC).", "BoltzTraP2, band interpolation and search for valleys (20 atoms, 34 bands, 401 irreducible k-points): 10 s on 4 vCPUs (AMD EPYC).", "Together these used 35 vCPU-hours."]}}